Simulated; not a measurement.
{"formula": "SrCrO4", "space_group": "Cmcm", "property": "orbital make-up of the electronic states", "method": {"name": "r²SCAN, with Löwdin's projections of the states", "program": "our DFT code", "known_error": "In our tests on 61 crystals, our DFT code and VASP agreed within 0.05 eV on a centre and 1 point on a share nine times in ten, but another choice of orbitals often changes a share by 10 to 60% of itself, and typically moves a centre by 0.1 eV, or by 0.3 for an early metal's d and 0.7 for a metal's p."}, "notes": ["Our DFT code projects the states on free atoms' orbitals, made orthogonal by Löwdin's method, and our own script averages over energy, so counts and shares are approximate.", "A shell's centre is the mean energy of the middle 80% of its filled states, over all its element's atoms, and its marks are the means around their 10% and 90% points. Its count includes its share of the bonds, so a formally empty shell has one too.", "What a shell has below the lowest energy that is counted, as in the 2s bands of N, O and F, is left out, so its count can be short.", "Energies are from the valence-band top, and states are counted down to −12 eV. A shell may have gaps between its marks, so its centre is a mean and needn't be a level. Weight in a distant band can pull a mark far out, and the centre too.", "The shares of the highest filled and the lowest empty state are means over any states that are degenerate with them. Those within 0.3 eV can differ, since a flatter band nearby can outweigh that state.", "The rest of the states lies in shells that aren't named, such as most elements' outer s, or in no orbital, as between the atoms. Most metals' empty p shells aren't projected on, so their neighbours' counts and shares take in part of that weight.", "The empty d shell of Sr is projected on for the shares, and not for the counts.", "The d shell of Sr is wide enough to take in part of the neighbours' states, so its weight in the filled states can be too high.", "The remaining notes are on the crystal's structure and ground state.", "In a chromate or an alkali metal's vanadate, the gap in r²SCAN can be too wide, as four were by 15 to 23% in our tests."], "structure": {"cell": {"a": 7.472, "b": 6.575, "c": 7.576}, "sites": [["Sr", "4c", 0, 0.1388, 0.25], ["Cr", "4c", 0, 0.6425, 0.25], ["O", "8f", 0, 0.2077, 0.5768], ["O", "8g", 0.1759, 0.4937, 0.25]], "relaxed_in": "r²SCAN", "starting_structure": "a calculated one from the Alexandria database"}, "values": {"filled_shells": {"Cr 3d": {"electrons_per_atom": 3.9, "centre_eV": -3.54, "lower_mark_eV": -4.0, "upper_mark_eV": -3.0}, "O 2p": {"electrons_per_atom": 4.8, "centre_eV": -1.93, "lower_mark_eV": -3.7, "upper_mark_eV": -0.4}}, "shares_within_0.3_eV_of_the_valence_band_top_percent": {"O 2p": 99, "the rest": 1}, "shares_within_0.3_eV_of_the_conduction_band_bottom_percent": {"Cr 3d": 54, "O 2p": 30, "Sr 4d": 11, "the rest": 4}, "shares_of_the_highest_filled_state_percent": {"O 2p": 99}, "shares_of_the_lowest_empty_state_percent": {"Cr 3d": 56, "O 2p": 24, "Sr 4d": 18, "the rest": 3}}, "ground_state": {"method": "r²SCAN", "program": "our DFT code", "energy_above_hull_meV_per_atom": 15, "magnetic_order": "none"}, "notes_on_the_results": {"notes": ["The remaining notes are on the crystal's structure and ground state.", "The crystal lies 15 meV per atom above another structure of this formula, a measured one (COD 9014695) in space group P2_1/c."]}, "run_times": {"this_property": ["Our DFT code, r²SCAN single point with density of states, 2 runs (12 atoms, 100 k-points, 968-point k-mesh for the density of states): 14 to 15 s each on 16 vCPUs (AMD EPYC).", "Of these, the runs added for the analysis of the shells (methods run: r²SCAN) used 4.0 vCPU-minutes.", "Of these, the runs added for the analysis of the band edges (methods run: r²SCAN) used 3.7 vCPU-minutes.", "A calculation may also rest on runs that weren't added for it."]}}